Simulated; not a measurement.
{"formula": "C7H8O", "space_group": "P2_1", "property": "band gap under pressure", "method": {"name": "r²SCAN+rVV10, from cells of slightly less and more volume with the shape and atoms relaxed, at 0 K", "program": "dft", "known_error": "In our tests of r²SCAN on nine mostly stiff crystals without moments, the gap's dE/d ln V was on average 1.0 eV from the measured one and its dE/dP 7 meV per GPa, though a soft crystal's error per GPa can be many times that."}, "notes": ["Its molecules, chains or layers are only weakly bound to one another, so the modulus, and any slope per GPa, is rough.", "The remaining notes are on the crystal's structure and ground state.", "In a crystal of molecules, the gap in r²SCAN+rVV10 was typically 35 to 45% narrower than by G₀W₀ in our tests."], "caution": "The crystal's structure or ground state is in some doubt; see the notes after the results.", "structure": {"cell": {"a": 5.534, "b": 4.714, "c": 10.824, "beta": 90.62}, "sites": [["C", "2a", 0.0553, 0, 0.1773], ["C", "2a", 0.0827, 0.7923, 0.6547], ["C", "2a", 0.0789, 0.0947, 0.2983], ["C", "2a", 0.1334, 0.6005, 0.8966], ["C", "2a", 0.2704, 0.8963, 0.7285], ["C", "2a", 0.2952, 0.7974, 0.8496], ["C", "2a", 0.4446, 0.1156, 0.6818], ["H", "2a", 0.0618, 0.8667, 0.5604], ["H", "2a", 0.1816, 0.8466, 0.1408], ["H", "2a", 0.1532, 0.5223, 0.9904], ["H", "2a", 0.2234, 0.016, 0.3571], ["H", "2a", 0.3997, 0.3221, 0.7217], ["H", "2a", 0.3721, 0.5601, 0.2869], ["H", "2a", 0.4434, 0.8747, 0.9072], ["H", "2a", 0.5088, 0.4718, 0.4868], ["O", "2a", 0.438, 0.1508, 0.5516]], "relaxed_in": "r²SCAN+rVV10", "starting_structure": "a measured one from the Crystallography Open Database"}, "values": {"gap_slope_with_pressure_meV_per_GPa": -134, "gap_slope_with_log_volume_eV": 1.42, "least_direct_gap_slope_with_log_volume_eV": 1.26, "hydrostatic_bulk_modulus_GPa": 10.5}, "ground_state": {"method": "r²SCAN+rVV10", "program": "dft", "energy_above_hull_meV_per_atom": 156, "band_gap_eV": 4.1, "magnetic_order": "none"}, "notes_on_the_results": {"notes": ["With 2% less and more volume (steps of 0.02 in ln V), and the shape and atoms relaxed, the pressure changes by +0.23 and −0.19 GPa, which is a bulk modulus of 10.5 GPa. Each 1% of volume changes a by 0.37%, b by 0.16% and c by 0.47%, and the angles too.", "The r²SCAN+rVV10 gap changes by −28 meV when squeezed and by +28 meV when stretched, so dE/d ln V is 1.42 eV and dE/dP is −134.3 meV per GPa.", "The least direct gap changes by −25 meV when squeezed and by +25 meV when stretched, so its dE/d ln V is 1.26 eV and its dE/dP is −119.2 meV per GPa.", "The remaining notes are on the crystal's structure and ground state.", "The crystal's relaxation moved far from the starting structure.", "Its volume ends 8% smaller than in the measured structure from which it began. The calculation leaves out thermal and zero-point expansion."]}, "run_times": {"this_property": ["r²SCAN+rVV10 relaxation in a fixed cell, 9 runs (32 atoms, 128 k-points): from 15 s (1 step) to 73 s (8 steps) on 16 vCPUs, summing to 5.8 min.", "r²SCAN+rVV10 single point with band energies, 3 runs (32 atoms, bands at 28 k-points): from 9 s to 11 s (both of those: 32 k-points) on 16 vCPUs (Intel Xeon), summing to 30 s.", "Together these used 1.7 vCPU-hours."]}}